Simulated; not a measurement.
{"formula": "KN3", "space_group": "I4/mcm", "property": "relaxed structure and ground state", "method": {"name": "r²SCAN+D4", "program": "dft", "in_general": "The crystal is relaxed with density functional theory in a plane-wave PAW code, using r²SCAN+D4, with spin. That is r²SCAN, a meta-GGA functional, with the D4 correction for dispersion forces. DFT starts from a learned potential's guess (PET-MAD or PET-OMat) where that lies near the starting structure, and from the starting structure too where the guess goes far. A few collinear magnetic orders are tried wherever a moment survives, and the relaxation keeps the starting symmetry unless such an order lowers it. All this is at 0 K, for perfectly ordered crystals, without zero-point energy, spin–orbit coupling or a Hubbard U. D4 adds an attraction between pairs of atoms, whose strength goes by their elements, their numbers of neighbours and their estimated charges, and a term for triples. For many elements the pairs' strength can change abruptly with the number of neighbours, which put steps of up to 40 meV per atom in the energies of their measured crystals as we scaled the cells. Such steps turned up with Be, Na, Mg, K, Ca, Cr, Mn, Fe, Co, Ni, Rb, Sr, Tc, Ru, Pd, In, Sn, Cs, Ba, Eu, Re, Os, Tl and Pb, though seldom with some of them. Smaller ones, of up to about 7 meV per atom, also turned up with some of the other elements, most often Mo and W.", "caveats": ["r²SCAN makes azides too stable beside N₂. In our tests without dispersion, 11 metal azides all came out below their measured formation enthalpies (Gray and Waddington, 1956, Proc. R. Soc. Lond. A 235, 106), by 0.5 to 1.1 eV for each N₃ group. So an azide can seem stable though the real one would release energy by giving off N₂."]}, "notes": ["r²SCAN makes azides too stable beside N₂. In our tests without dispersion, 11 metal azides all came out below their measured formation enthalpies (Gray and Waddington, 1956, Proc. R. Soc. Lond. A 235, 106), by 0.5 to 1.1 eV for each N₃ group. So an azide can seem stable though the real one would release energy by giving off N₂.", "The dispersion term of r²SCAN+D4 can change abruptly with an atom's number of neighbours. As we scaled measured crystals' cells, this put steps of up to 12 meV per atom in the energies of some with K. We didn't check this crystal or its elements' references for such a step. One could make its cell and energy wrong."], "structure": {"cell": {"a": 6.073, "c": 6.962}, "sites": [["K", "4a", 0, 0, 0.25], ["N", "4d", 0, 0.5, 0], ["N", "8h", 0.1369, 0.6369, 0]], "relaxed_in": "r²SCAN+D4", "starting_structure": "a measured one from the Crystallography Open Database", "before_relaxation": {"space_group": "I4/mcm", "cell": {"a": 6.094, "c": 7.056}, "sites": [["K", "4a", 0, 0, 0.25], ["N", "4d", 0, 0.5, 0], ["N", "8h", 0.133, 0.633, 0]]}}, "values": {"volume_Å3_per_atom": 16.05, "density_g_per_cm3": 2.1, "formation_energy_eV_per_atom": -0.225, "band_gap_eV": 4.69, "least_direct_gap_eV": 4.69, "magnetic_order": "none"}, "measured": ["Measured at an unlisted temperature: a = 6.094 Å and c = 7.056 Å (Frevel, Journal of the American Chemical Society, 1936; COD 1010391). Cells that old were often given in kX units, and so may be 0.2% too short. The relaxed volume is 2.0% smaller. In the measured cell, the relaxed fractional coordinates put every atom within 0.04 Å of its measured place."], "notes_on_the_results": {"notes": ["Relaxed KN₃: space group I4/mcm, 8 atoms in the primitive cell, 16.05 Å³ per atom, 2.10 g/cm³", "Neighbours: K has 8 N at 2.93 Å [KN₈ square antiprism; 8 more N at 3.50 Å]. N1 has 2 N at 1.18 Å (180° apart). N2 has 1 N at 1.18 Å and 4 K at 2.93 Å. The shortest K–K distance is 3.48 Å.", "Formation energy: −0.225 eV per atom, from bcc K (space group Im-3m) and N₂ molecules.", "Magnetism: no moments survive from a start with parallel spins.", "Band gap (r²SCAN+D4): 4.69 eV, direct, at the zone-boundary point k = (0, 0, 1). Here k is in the reciprocal axes of the conventional cell."]}, "run_times": {"this_calculation": ["r²SCAN+D4 single point, 2 runs (8 atoms): 3 s (7×7×7 k-mesh) and 4 s (4×4×4 k-mesh, spin-polarised) on 4 vCPUs (AMD EPYC).", "r²SCAN+D4 relaxation (8 atoms, 4×4×4 k-mesh, 4 steps): 14 s on 4 vCPUs (AMD EPYC).", "r²SCAN+D4 single point with band energies, 2 runs (8 atoms, 4×4×4 k-mesh): 2 s (bands at 13 k-points) and 3 s (bands at 57 k-points) on 4 vCPUs (AMD EPYC).", "Together these used 1.7 vCPU-minutes."]}}